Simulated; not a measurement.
{"formula": "CsUTaS6", "space_group": "P312", "property": "refractive index and optical absorption", "method": {"name": "r²SCAN+rVV10 by independent particles, moved to HSE06's gap, without excitons, local fields, phonons or spin–orbit coupling", "program": "dft", "known_error": "In our tests on 54 crystals with direct gaps over 1.2 eV, it missed the refractive index measured below the gap by 3% on average, while Abbe numbers were about a quarter too high, and absorption near the edge was often only half the measured."}, "notes": ["The onsets share the error of HSE06's gap. In our three tests on gaps that end in an empty f level, HSE06 without spin–orbit coupling lay 0 to 1.1 eV above the measured optical gap.", "The remaining notes are on the crystal's structure and ground state.", "The gap in r²SCAN+rVV10 is typically 20 to 30% too narrow, by our tests.", "With spin–orbit coupling a gap in r²SCAN+rVV10 is usually too narrow, so it needn't be nearer the real one than the gap without."], "caution": "Some of these results are doubtful; see the notes after them.", "structure": {"cell": {"a": 6.453, "c": 7.877}, "sites": [["Cs", "1a", 0, 0, 0], ["U", "1d", "1/3", "2/3", 0.5], ["Ta", "1f", "2/3", "1/3", 0.5], ["S", "6l", 0.383, 0.0119, 0.3166]], "relaxed_in": "r²SCAN+rVV10", "starting_structure": "a calculated one from the Alexandria database"}, "values": {"refractive_index_at_long_wavelengths": 2.54, "electronic_permittivity": 6.45, "refractive_index_at_589_nm": 3.2, "refractive_index_at_589_nm_by_polarisation": {"across c": 3.4, "along c": 2.77}, "birefringence_at_long_wavelengths": 0.377, "birefringence_at_589_nm": 0.633, "abbe_number": null, "onset_of_direct_absorption_at_1_per_μm_eV": 2.09, "onset_above_band_gap_eV": 0.22, "onset_of_direct_absorption_at_10_per_μm_eV": 2.43, "direct_absorption_at_589_nm_per_μm": 1.8, "efficiency_of_an_ideal_solar_cell_0.5_μm_thick_by_direct_absorption_percent": 18.5}, "ground_state": {"method": "r²SCAN+rVV10", "program": "dft", "energy_above_hull_meV_per_atom": 107, "magnetic_order": "none"}, "notes_on_the_results": {"notes": ["Every transition is moved up by 0.69 eV, which makes the least direct gap 1.93 eV, as in HSE06. The band gap in HSE06 is 1.86 eV, and without phonons nothing is absorbed between the two.", "The transition across r²SCAN+rVV10's least direct gap, at Γ, is forbidden or nearly so: its Kane energy 2|p|²/m is under 0.01 eV. No transition at that point up to 3.0 eV higher has a mean Kane energy of 1 eV.", "The polarisations' onsets lie close together: their spread, from where one reaches 1 per μm to where all do, is 0.05 eV.", "Up to 9 eV, the mean ε₂, smoothed by 0.1 eV, has peaks of 11 at 2.8 eV, 4.8 at 6.2 eV and 4.5 at 6.9 eV.", "Light of 589 nm lies above the direct gap, so the index there is the real part of a complex one, which we haven't tested and which can change fast with the wavelength. The mean index rises by 0.7566 from 656 to 486 nm, for an Abbe number of 2.9, which doesn't count, since the crystal absorbs at or near those wavelengths.", "Sunlight (AM1.5G) offers 18.0 mA/cm² above the band gap of 1.86 eV, of which a film 500 nm thick on a mirror, with no reflection at its front, absorbs 13.0 by direct transitions. With only the radiative loss of a perfect absorber with that gap, a film's efficiency would be 18.5%.", "With an empty 5f shell, the real absorption can begin far under HSE06's gap. UO₃'s begins about 1 eV under it (Wei et al., Chem. Sci. 16, 6744, 2025), and uranyl salts absorb from 2.5 eV (Skrodzki et al., Sci. Rep. 8, 11629, 2018), though our HSE06 gives UO₂F₂ a gap of 5.0 eV. If p, d or f levels of uranium form a band edge, spin–orbit coupling mixes them, which can brighten a weak or forbidden transition, though not one that parity forbids. r²SCAN+rVV10 misplaces the f levels of uranium, so the transitions from or to them are unreliable.", "Spin–orbit coupling, which is left out, narrows the least direct gap by 0.26 eV, and may move the onsets by as much. The absorption at 589 nm could then be much stronger."]}, "run_times": {"this_property": ["HSE06 single point with band energies (9 atoms, 81 k-points, bands at 5 k-points): 3.7 min on 16 vCPUs (Intel Xeon).", "r²SCAN+rVV10 single point with independent-particle optics (9 atoms, 81 k-points, 103 bands, k·p interpolation between the k-points): 75 s on 4 vCPUs (Intel Xeon).", "r²SCAN+rVV10 single point with independent-particle optics (9 atoms, 81 k-points, 1 k-point for the optics, 33 empty bands): 59 s on 4 vCPUs (Intel Xeon).", "Together these used 68 vCPU-minutes."]}}